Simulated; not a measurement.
{"formula": "Tl3Ac2PuS6", "space_group": "C2/m", "property": "refractive index and optical absorption", "method": {"name": "r²SCAN+rVV10 by independent particles, moved to HSE06's gap, without excitons, local fields, phonons or spin–orbit coupling", "program": "dft", "known_error": "We have no test on magnets, and in our tests on 54 other crystals with direct gaps over 1.2 eV, it missed the refractive index measured below the gap by 3% on average."}, "notes": ["Spin–orbit coupling, which is left out, splits a partly filled f shell, and may change the gap and this spectrum markedly.", "The onsets share the error of HSE06's gap. We have no test on such magnets, and in our tests on four magnetic dioxides of actinides HSE06 missed the measured gap by 0.3 eV on average.", "The remaining notes are on the crystal's structure and ground state.", "A partly filled 5f shell has several states in r²SCAN, and a calculation can end in one that is up to 0.1 eV per atom above the lowest, with another gap and another ranking of the magnetic orders.", "r²SCAN puts the filled 5f levels of plutonium too high and the empty ones too low, so the real gap may be much wider than r²SCAN's.", "With spin–orbit coupling a gap in r²SCAN+rVV10 is usually too narrow, so it needn't be nearer the real one than the gap without.", "r²SCAN+rVV10 can choose the wrong magnetic order, or give one to a crystal that really has none."], "caution": "Some of these results are doubtful; see the notes after them.", "structure": {"cell": {"a": 7.486, "b": 12.911, "c": 7.736, "beta": 108.7}, "sites": [["Tl", "2a", 0, 0, 0], ["Tl", "4g", 0, 0.3335, 0], ["Ac", "4h", 0, 0.1666, 0.5], ["Pu", "2d", 0, 0.5, 0.5], ["S", "4i", 0.2536, 0, 0.7139], ["S", "8j", 0.2282, 0.3416, 0.7087]], "relaxed_in": "r²SCAN+rVV10", "starting_structure": "a calculated one from the Alexandria database"}, "values": {"refractive_index_at_long_wavelengths": 2.31, "electronic_permittivity": 5.35, "refractive_index_at_589_nm": 2.4, "refractive_index_at_589_nm_by_polarisation": {"nearly perpendicular to the ab plane": 2.38, "along b": 2.41, "at 4° from a": 2.42}, "birefringence_at_long_wavelengths": 0.027, "birefringence_at_589_nm": 0.035, "abbe_number": 21, "onset_of_direct_absorption_at_1_per_μm_eV": 3.82, "onset_above_band_gap_eV": 0.85, "onset_of_direct_absorption_at_10_per_μm_eV": 4.2, "direct_absorption_at_589_nm_per_μm": 0, "efficiency_of_an_ideal_solar_cell_0.5_μm_thick_by_direct_absorption_percent": 1.2}, "ground_state": {"method": "r²SCAN+rVV10", "program": "dft", "energy_above_hull_meV_per_atom": 38, "magnetic_order": "antiferromagnetic", "kind_of_order_is_decided_in_this_method": false}, "notes_on_the_results": {"notes": ["Every transition is moved up by 1.98 eV, which makes the least direct gap 2.97 eV, as in HSE06. That is also its band gap.", "The transition across r²SCAN+rVV10's least direct gap is forbidden or nearly so: its Kane energy 2|p|²/m is under 0.01 eV. The first transition at that point whose mean Kane energy is 1 eV or more lies 2.81 eV higher.", "Direct absorption that is under 1 per μm, but can still matter in a thick piece, begins at the least direct gap of 2.97 eV.", "Some polarisation reaches 1 per μm at 3.09 eV, but from 3.18 to 3.76 eV none does, and only at 3.92 eV do they all. The first polarisation lies at 35° from b and the last at 15° from c, 75° apart. In between, the strongest absorption falls back to 0.00 per μm, at 3.54 eV.", "Up to 10 eV, the mean ε₂, smoothed by 0.1 eV, has a peak of 13 at 6.9 eV.", "Sunlight (AM1.5G) offers 2.0 mA/cm² above the band gap of 2.97 eV, of which a film 500 nm thick on a mirror, with no reflection at its front, absorbs 0.5. With only the radiative loss of a perfect absorber with that gap, a film's efficiency would be 1.2%. That is as uncertain as the absorption near the edge.", "The shift exceeds the gap that it corrects, so the strength of the absorption near the edge is uncertain. Where that absorption is strong, the index is uncertain too, even at long wavelengths. In a magnet one shift for all transitions is crude, and those within an ion's own shell, which colour many such crystals, are missing. With Tl and Pu, spin–orbit coupling could lower the edge by anything from almost nothing to about 1.2 eV, and no value from this spectrum is corrected for that. If p, d or f levels of Tl and Pu form a band edge, spin–orbit coupling mixes them, which can brighten a weak or forbidden transition, though not one that parity forbids, and can shrink the spread between polarisations. r²SCAN+rVV10 misplaces the f levels of Pu, so the transitions from or to them are unreliable.", "A weaker band lies below the main absorption, and the onset at 1 per μm may be either's.", "The remaining notes are on the crystal's structure and ground state.", "The ground state's moments on plutonium are the spins alone, without the orbital moments that spin–orbit coupling brings. The real moments on plutonium, and their order, may be quite different, or they may vanish.", "The magnetic order is undecided, since the lowest states are too close to rank with confidence.", "The ground state's band edges weren't searched for again with spin–orbit coupling, so its gap with that may be too wide."]}, "run_times": {"this_property": ["HSE06 single point with band energies, 2 runs (24 atoms, 8 k-points, bands at 2 k-points, spin-polarised): 25 to 87 min each on 32 vCPUs (Intel Xeon).", "PBEsol+U single point, 2 runs (24 atoms, 4 k-points, spin-polarised): 66 s to 2.2 min each on 4 vCPUs (Intel Xeon).", "PBEsol+U search for the lowest filling of the orbitals (24 atoms, 4 k-points, spin-polarised, light settings): 3.0 min on 4 vCPUs (Intel Xeon).", "r²SCAN+rVV10 single point with independent-particle optics (24 atoms, 96 k-points, 196 empty bands, k·p interpolation between the k-points, spin-polarised): 52 min on 16 vCPUs (AMD EPYC).", "r²SCAN+rVV10 single point with independent-particle optics (24 atoms, 96 k-points, 1 k-point for the optics, 110 empty bands, spin-polarised): 12 min on 32 vCPUs (Intel Xeon).", "Together these used 80 vCPU-hours."]}}